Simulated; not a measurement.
{"formula": "Ba2TbWO6", "space_group": "C2/m", "property": "relaxed structure and formation energy", "method": {"name": "r²SCAN+U (U = 3 eV on W)", "program": "our DFT code", "known_error": "On oxides and halides with a U in our tests, it missed measured formation enthalpies by 0.03 eV per atom and volumes by 1% on average. Its competing phases and elements may have used any of our builds. Put on one zero, their energies agreed within 0.13 meV per atom in nine of ten, but about one magnetic run in fifty ended in another state."}, "notes": ["A learned potential took the relaxation's first steps, and DFT finished it. No distortion of lower symmetry was looked for, except any that an order of spins or orbitals brings, so the crystal may be unstable against one.", "The values with spin–orbit coupling rest on a further run, with no atom moved and the spins started along c. All the others leave it out.", "The hull is built from a list of measured and predicted phases of these elements, in the same method. Most of those were relaxed by a learned potential and then loosely by DFT, which in a few left the potential's cell as it was.", "The energies of the metals with a U, and of O₂, F₂ and Cl₂, each have a shift that is fitted to measured formation enthalpies.", "A label such as O1 counts that element's sites, in the structure's order.", "The formation energy is relative to bcc Ba, hcp Tb (taken without spin, though weak 5d moments would lower that metal by about 20 meV per atom in r²SCAN with 4f frozen), W's fitted energy and O₂'s fitted energy.", "Tb is calculated as trivalent, with its 4f electrons held in the core, so their moment and levels are left out. Its PAW file is pslibrary's, regenerated with an added f projector that was set by agreement with VASP.", "Holding 4f in the core leaves false steps in formation energy from one lanthanide to the next. In our tests against measurement, and relative to La₂O₃, the sesquioxides in plain r²SCAN are bound too weakly by 0.4 eV for each Pr, 0.25 for Nd and 0.1 for Sm, and too strongly by up to 0.1 for Tb to Er and 0.2 for Tm. Gd's and Lu's, with 4f in the valence, are 0.15 and 0.2 too weak on that scale. The steps are smaller in alloys. The energy above the hull mostly cancels these steps. A frozen 4f shell overstates the lanthanides' contraction. In our r²SCAN tests against measured cells, insulators' volumes were typically 2% too large with Pr or Nd and 1 to 2% too small with Dy to Tm, against 0.5% too large with Y, La or Lu. Tb's filled 4f level can really lie above the anions' bands, and narrow the gap greatly. Tb₂O₃'s measured optical gap is 3.8 eV (quoted by Gillen et al., arXiv:1208.0503), while in our test HSE06 gave 5.1 with Tb's 4f shell frozen.", "Its gap is called direct or indirect in the zone of the magnetic cell, which is twice as large as the crystal's primitive cell and folds its bands.", "The formation energy isn't corrected for spin–orbit coupling.", "The gap in r²SCAN+U may be too narrow, but a U on Mo or W can also open a gap in a crystal that is really a metal.", "Its values with spin–orbit coupling are our DFT code's without it, plus the changes that VASP finds in r²SCAN+U, since our DFT code can't add it with our PAW files that hold 4f electrons in the core.", "The magnetic orders were compared without spin–orbit coupling, which is strong on W, and can change which is lowest.", "r²SCAN+U can choose the wrong magnetic order, or give one to a crystal that really has none.", "A U can give moments to a compound with one d electron that really has none, as it does the metal SrVO₃, and VO₂, whose ions really pair."], "caution": "Some of these results are doubtful; see the notes after them.", "values": {"formation_energy_eV_per_atom": -3.154, "energy_above_hull_meV_per_atom": 0, "band_gap_eV": 1.03, "gap_is_direct": false, "least_direct_gap_eV": 1.08, "density_g_per_cm3": 7.87, "volume_Å3_per_atom": 15.06, "magnetic_order_without_4f_moments": "antiferromagnetic", "kind_of_order_is_decided_in_this_method": true, "net_moment_without_4f_moments_μB_per_formula_unit": 0.0, "band_gap_with_spin_orbit_eV": 0.99, "dimensions_of_bonding": 3, "is_polar": false, "nearest_neighbours_Å": {"W–O": 1.92, "Tb–O": 2.24, "Ba–O": 2.83}, "neighbours": {"Ba": "12 O at 2.83 to 3.16 Å [BaO₁₂ cuboctahedron]", "Tb": "6 O (2 at 2.24, 2 at 2.25 and 2 at 2.26 Å) [TbO₆ octahedron]", "W": "6 O (2 at 1.92 and 4 at 2.02 Å) [WO₆ octahedron]", "O1": "1 W at 2.02 Å, 1 Tb at 2.25 Å and 4 Ba (2 at 2.97 and 2 at 2.98 Å)", "O2": "1 W at 1.92 Å, 1 Tb at 2.26 Å and 4 Ba (2 at 2.87 and 2 at 3.16 Å)", "O3": "1 W at 2.02 Å, 1 Tb at 2.24 Å and 4 Ba (2 at 2.83 and 2 at 3.14 Å)"}, "shortest_distances_of_other_pairs_Å": {"Ba–W": 3.64, "Ba–Tb": 3.65}, "lowest_mixture_of_other_formulas": [{"formula": "Ba3Tb2WO9", "space_group": "P-1", "share_of_atoms": 0.5, "formation_energy_eV_per_atom": -3.279, "structure_is_from": "the Materials Project"}, {"formula": "Ba2WO5", "space_group": "Pnma", "share_of_atoms": 0.4, "formation_energy_eV_per_atom": -2.924, "structure_is_from": "the Materials Project"}, {"formula": "Tb2O3", "space_group": "Ia-3", "share_of_atoms": 0.083, "formation_energy_eV_per_atom": -3.96, "structure_is_from": "the Materials Project"}, {"formula": "W", "share_of_atoms": 0.017}], "energy_above_that_mixture_meV_per_atom": -15}, "structure": {"cell": {"a": 8.482, "b": 8.533, "c": 5.93, "beta": 135.45}, "sites": [["Ba", "4g", 0, 0.2515, 0], ["Tb", "2c", 0, 0, 0.5], ["W", "2d", 0, 0.5, 0.5], ["O", "4h", 0, 0.2632, 0.5], ["O", "4i", 0.2452, 0, 0.0417], ["O", "4i", 0.289, 0, 0.5513]], "relaxed_in": "r²SCAN+U (U = 3 eV on W)", "before_relaxation": {"source": "a calculated one from the Materials Project", "space_group": "C2/m", "cell": {"a": 10.408, "b": 6.082, "c": 6.085, "beta": 125.74}, "sites": [["Ba", "4i", 0.2511, 0, 0.7466], ["Tb", "2a", 0, 0, 0], ["W", "2d", 0, 0.5, 0.5], ["O", "4i", 0.2685, 0, 0.2392], ["O", "8j", 0.0171, 0.2617, 0.2791]]}}, "notes_on_the_results": {"notes": ["Through its 12 O, Ba shares faces with 6 Ba, 4 Tb and 4 W, and corners with 12 Ba. Through its 6 O, Tb shares faces with 8 Ba, and corners with 6 W. Through its 6 O, W shares faces with 8 Ba, and corners with 6 Tb.", "Another structure of this formula, one from the Materials Project in space group I4/m, lies 1 meV per atom below the crystal, which counts as a tie, and has nearly the same volume.", "The lowest calculated mixture of competing phases rests on the fitted energy of W, with which that metal's compounds are usually off by 0.1 eV for each of its atoms, and seldom by over 0.3. Alloys and other metal-rich compounds of W are left out in r²SCAN+U, and one of them might lower the mixture.", "Occupations of the d shells' natural orbitals, out of 1 for each spin, with U = 3 eV on W: W, majority 0.97, 0.39, 0.36, 0.29 × 2 and minority 0.37, 0.36, 0.27, 0.26, 0.23.", "The electrons with a U may settle in several states, and this is the lowest that a search found in this cell.", "In VASP's r²SCAN+U, the gap with spin–orbit coupling is 0.88 eV, against 0.92 eV without it. VASP's runs for spin–orbit coupling didn't start from its filling of the orbitals, and with a U they may have ended in others."]}, "run_times": {"relaxation_and_ground_state": ["Our DFT code, r²SCAN+U single point, 15 runs: from 15 s (10 atoms, 72 k-points, light settings) to 54 s (20 atoms, 42 k-points, spin-polarised, light settings) on 4 vCPUs (Intel Xeon), summing to 7.7 min.", "Our DFT code, r²SCAN+U single point, 5 runs (spin-polarised): from 15 s (10 atoms, 240 k-points) to 22 s (20 atoms, 48 k-points, light settings) on 16 vCPUs (Intel Xeon), summing to 88 s.", "Our DFT code, r²SCAN+U search for the lowest filling of the orbitals, 3 runs (spin-polarised, light settings): from 21 s (20 atoms, 8 k-points) to 1.9 min (10 atoms, 3×3×3 k-mesh) on 4 vCPUs (Intel Xeon), summing to 3.0 min.", "Our DFT code, r²SCAN+U relaxation, 5 runs (spin-polarised): from 18 s (10 atoms, 5×5×5 k-mesh, 8 steps) to 95 s (10 atoms, 5×5×5 k-mesh, 24 steps) on 16 vCPUs (Intel Xeon), summing to 4.8 min.", "Our DFT code, r²SCAN+U single point with band energies, 2 runs (20 atoms, 150 k-points, spin-polarised): 58 s (bands at 73 k-points) and 63 s (bands at 131 k-points) on 16 vCPUs (Intel Xeon)."]}}